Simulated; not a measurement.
{"formula": "Pm2O3", "space_group": "P-3m1", "property": "electric field gradients and quadrupole couplings", "method": {"name": "r²SCAN", "program": "our DFT code", "known_error": "In our tests on 74 crystals, 83 quadrupole couplings of various elements lay typically 10% from the measured ones, and within 25% four times in five, though small ones can be far off."}, "notes": ["The gradients are for atoms at rest. Vzz is the tensor's principal value of largest size. A coupling is the size of eQVzz/h, for the isotope's tabulated quadrupole moment Q (Stone, IAEA, INDC(NDS)-0833, 2021). A site's number counts its element's sites in the structure's order.", "Any hyperfine field from the 4f moments of Pm is left out.", "The remaining notes are on the crystal's structure and ground state.", "A real form can lie above another if it is made at high pressure or temperature. DFT can also misrank two forms, as r²SCAN puts rutile above anatase, and hcp Co above bcc.", "Pm is calculated as trivalent, with its 4f electrons held in the core, so their moment and levels are left out. Its PAW file is pslibrary's, regenerated with an added f projector that was set by agreement with VASP.", "The gap in r²SCAN is usually too narrow, but the 4f levels that are left out, above all Pr's and Tb's, can really lie inside a wide gap, and make the real one narrower still."], "caution": "The crystal's structure or ground state is in some doubt; see the notes after the results.", "values": {"sites": {"Pm": {"Vzz_1e21_V_per_m2": null}, "O1": {"Vzz_1e21_V_per_m2": -1.71, "asymmetry": 0.0, "Vzz_axis": "along c", "isotope": "17O", "quadrupole_coupling_size_MHz": 1.06, "highest_NQR_line_MHz": 0.317}, "O2": {"Vzz_1e21_V_per_m2": 0.58, "asymmetry": 0.0, "Vzz_axis": "along c (towards a neighbouring Pm)", "isotope": "17O", "quadrupole_coupling_size_MHz": 0.356, "highest_NQR_line_MHz": 0.107}}}, "structure": {"cell": {"a": 3.812, "c": 5.983}, "sites": [["Pm", "2d", "1/3", "2/3", 0.2481], ["O", "1a", 0, 0, 0], ["O", "2d", "1/3", "2/3", 0.6455]], "relaxed_in": "r²SCAN", "starting_structure": "a calculated one from the Materials Project"}, "ground_state": {"method": "r²SCAN", "program": "our DFT code", "energy_above_hull_meV_per_atom": 11, "magnetic_order_without_4f_moments": "none"}, "notes_on_the_results": {"notes": ["In 10²¹ V/m², Vzz comes out as +13.1 (asymmetry 0.00) at Pm. That isn't given as a value, since the 4f electrons are frozen as a round shell, which leaves out their own gradient.", "By Löwdin's projections, O1's p orbital along the axis of Vzz holds 1.71 electrons, and the two across it 1.67 each on average; O2's p orbital along the axis of Vzz holds 1.65 electrons, and the two across it 1.66 each on average. These counts move charge from anions to cations, so they compare only between sites with like neighbours, and to about 0.03 electron. In our tests an imbalance of under 0.2 electron followed the gradient poorly.", "The remaining notes are on the crystal's structure and ground state.", "The crystal lies 11 meV per atom above another structure of this formula, one from the Materials Project in space group Ia-3."]}, "run_times": {"this_property": ["Our DFT code, r²SCAN single point with electric field gradients (5 atoms, 700 k-points): 6 s on 4 vCPUs (AMD EPYC).", "Our DFT code, r²SCAN single point (5 atoms, 700 k-points): 6 s on 4 vCPUs (AMD EPYC).", "Together these used 48 vCPU-seconds."]}}